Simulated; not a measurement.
{"formula": "CdZn3O4", "space_group": "Pmn2_1", "property": "point defect", "of": {"defect": "O vacancy", "site": ["O", "2a", 0, 0.8025, 0.129]}, "method": {"name": "r²SCAN supercell at one k-point, searched from several starting structures in PBEsol, corrected for its size, and set against HSE06's band edges", "program": "VASP 6.6.1, with our DFT code for the band edges and the permittivity, and pydefect 0.10.1 for the correction", "known_error": "Seven anion vacancies' levels were 0.6 eV from measured ones on average; formation energies were 0.5 eV off for Schottky and Frenkel pairs, nearly all in halides, and a like calculation of neutral oxygen vacancies was 0.8 eV off."}, "notes": ["Charges from +2 to 0 were calculated, in a supercell of 64 atoms whose images lie 10.3 Å apart. There, at one mean-value k-point, away from Γ, VASP relaxed nine defect structures with PBEsol, and then, with r²SCAN, the best at each charge that the defect held. A relaxation stops, often at its first step in the second functional, once it is predicted to gain under 4 meV more in the first or 8 meV in the second, and that gain is counted. One that runs out of steps may have up to 50 meV left. The size correction (after Kumagai and Oba) uses a static permittivity of 9.7 to 10.6 by axis. Of three sites it is on the one that is lowest at a charge of +2, by 0.01 and 0.07 eV in PBEsol. Its other charges were started only there, and on another site its levels may differ.", "The remaining notes are on the crystal's structure and ground state.", "The gap of an oxide of Zn, Cd, In or tetravalent Sn in r²SCAN is often half the real one."], "caution": "Some of these results are doubtful; see the notes after them.", "structure": {"cell": {"a": 6.657, "b": 5.757, "c": 5.338}, "sites": [["Cd", "2a", 0, 0.1637, 0], ["Zn", "2a", 0, 0.8226, 0.4986], ["Zn", "4b", 0.2486, 0.3361, 0.5005], ["O", "2a", 0, 0.1585, 0.583], ["O", "2a", 0, 0.8025, 0.129], ["O", "4b", 0.2325, 0.6545, 0.6319]], "relaxed_in": "r²SCAN", "starting_structure": "a calculated one from the Alexandria database"}, "values": {"host_band_gap_eV": 1.99, "stable_charges": [2, 0], "further_charges_may_be_stable": true, "transition_levels": [{"charges": "+2/0", "above_valence_band_eV": 1.39, "below_conduction_band_eV": 0.6}], "formation_energy_with_fermi_level_at_valence_band_top_eV": {"+2": -1.75, "+1": -0.22, "0": 1.02}, "formation_energy_with_fermi_level_in_mid_gap_eV": 0.23, "growth_for_these_energies": {"favours_the_defect": "most", "chemical_potentials_from_elements_at_0_K_eV": {"O": -2.51}, "in_equilibrium_with": ["the phases into which the crystal would decompose, in its place", "elemental Cd", "solid CdO from the Materials Project"]}, "opposite_growth": {"chemical_potentials_from_elements_at_0_K_eV": {"O": -1.1}, "in_equilibrium_with": ["the phases into which the crystal would decompose, in its place", "O₂ gas at 1000 K and 1 bar"], "adds_to_formation_energy_eV": 1.41}, "capture_of_a_carrier": {"charge_before": 0, "captures": "hole", "zero_phonon_line_eV": 1.25, "relaxation_energy_eV": 0.63, "mean_phonon_energy_meV": 26, "huang_rhys_factor": 23.9, "classical_barrier_to_nonradiative_capture_eV": 0.15, "emission_peak_if_radiative_eV": 0.62, "emission_width_at_300_K_eV": 0.44}}, "ground_state": {"method": "r²SCAN", "program": "our DFT code", "energy_above_hull_meV_per_atom": 25, "magnetic_order": "none"}, "notes_on_the_results": {"notes": ["Aligned by the mean electrostatic potential, HSE06's valence-band top lies 0.86 eV below r²SCAN's, and its conduction-band bottom 0.34 eV above r²SCAN's, whose gap is 0.78 eV with the supercell's settings. Unless it is said below, a deep level stays put while those edges move, so its depth changes by that edge's shift.", "The level (+2/0) takes more than one electron at once (negative U), and there the charge +1 lies 0.14 eV higher.", "At a charge of +2, its 3 nearest Zn (at first 1.98 Å away) move about 0.45 Å outwards, and its nearest Cd (at first 2.19 Å away) moves about 0.3 Å outwards. At a charge of 0, its 3 nearest Zn (at first 1.98 Å away) move about 0.1 Å inwards, and its nearest Cd (at first 2.19 Å away) moves about 0.45 Å inwards.", "These energies put the crystal 25 meV per atom above its competing phases of other formulas, which is within the functional's error, so it is taken as level with them, which narrows the chemical potentials' range or fixes them.", "At a charge of 0 the defect can capture a hole from the valence-band top, which frees 1.25 eV. The atoms then move, by 5.3 amu^½ Å in mass-weighted distance, and give 0.63 eV to phonons, so the emission peaks at 0.62 eV. Of that relaxation, 0.17 eV is the correction for the cell's size, mostly for the ions' polarisation beyond it. The motion and its forces are only those within the cell. By the forces that set off that motion, the phonons' mean energy is 26 meV, and so the Huang–Rhys factor is 24. That makes the band 0.30 eV wide at half its height in the cold, and 0.44 eV at 300 K. The two states' parabolas cross 0.15 eV up, which is the classical barrier to capture without light. Any error in HSE06's gap passes into these energies. This capture is at the level (+1/0), 1.25 eV above the valence-band top and 0.74 eV below the conduction-band bottom. That isn't among the levels above, since the state at a charge of +1 misses being stable by 0.14 eV where it comes nearest. In that state, with one unpaired electron, its 3 nearest Zn (at first 1.98 Å away) move about 0.2 Å outwards, and its nearest Cd (at first 2.19 Å away) moves about 0.3 Å inwards. Stiff modes rule the phonons' mean energy, so the Huang–Rhys factor is a lower bound. In our tests in GaN, this method's emission peaks were 0.15 to 0.9 eV too low.", "No run was made at a negative charge, since the search stops where PBEsol shows no level of the defect's own for more electrons, so such a state isn't ruled out.", "O₂ is taken as no richer than at 1000 K and 1 bar, and all else is at 0 K. With the Fermi level less than 0.88 eV above the valence-band top its energy is below zero, so it would form until it had pushed the Fermi level back.", "The remaining notes are on the crystal's structure and ground state.", "Learned potentials relaxed some other structures of this formula and put them higher, and DFT didn't calculate them, so one may still be lower."]}, "run_times": {"this_property": ["Our DFT code, r²SCAN single point (16 atoms, 48 k-points): 13 s on 4 vCPUs (Intel Xeon).", "Our DFT code, HSE06 single point (16 atoms, 90 k-points): 2.0 min on 16 vCPUs (Intel Xeon).", "Our DFT code, r²SCAN single point with band energies (16 atoms, 108 k-points, bands at 4 k-points): 26 s on 4 vCPUs (Intel Xeon).", "Our DFT code, r²SCAN DFPT Γ-point phonons, permittivity and Born charges with their ground state (16 atoms, 200 k-points, 990-point k-mesh for the density and further k-points of its own for the field's response): 4.9 min on 16 vCPUs (AMD EPYC).", "pydefect, finite-size charge corrections, 10 runs: 2 to 4 s each on 4 vCPUs, summing to 24 s.", "Its runs, timed or not, include those on the perfect crystal, and any on an element, but not those behind its hull of competing phases."]}}